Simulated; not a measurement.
{"title": "Selective deposition: binding and first reactions of Mn(iPr-amd)₂ [bis(N,N'-diisopropylacetamidinato)manganese] on amorphous Si₃N₄ with 4.3 NH₂ and 4.3 NH per nm²", "notation": "A star marks what is bound to the surface. iPr-amd is N,N'-diisopropylacetamidinato.", "series": [{"series": "Selective deposition: Mn(iPr-amd)₂ [bis(N,N'-diisopropylacetamidinato)manganese] on each surface", "what_changes": "the surface"}, {"series": "Selective deposition: each precursor on amorphous Si₃N₄ with 4.3 NH₂ and 4.3 NH per nm²", "what_changes": "the precursor"}], "method": {"slab": "The slab was cut from a glass that learned NEP potentials quenched from the melt, and that r²SCAN+rVV10 relaxed to zero stress. Its lower part is held, and the cut bonds there are capped with H. The learned PET-MAD-S 1.6 annealed both the glass and the slab's top, and r²SCAN+rVV10 then chose among several forms. The cell holds 2 copies of that patch, and the counts and areas in its description are for one. For this record DFT relaxed all but the 78 held atoms of the slab's 210 (Si₆₂N₉₂H₅₆), in a periodic cell of 14.85 by 15.68 Å at 91° (2.33 nm²) that is 32.5 Å high.", "dft": "Plane-wave PAW DFT, with a cutoff of 510 eV (around which the plane waves fade out), the Γ point alone, Gaussian smearing of 0.01 eV and a dipole correction. Each gas is one molecule in a box, at the same cutoff. Structures were converged on r²SCAN+rVV10's own forces, to 0.03 eV/Å unless a doubt says otherwise, by our optimiser, in which a learned potential only chooses the next point. Each energy is then a single point with a search for lower electronic states, magnetic ones included. The values in HSE06-D3(BJ), optB88-vdW, rev-vdW-DF2 and ωB97M-V are such single points on r²SCAN+rVV10's structures, and not those methods' own minima or saddles.", "search_for_poses": "Poses of the whole molecule were proposed by the learned potential PET-MAD-S 1.6.0 and another learned potential, from 240 starts and by brief heating. DFT relaxed 7 of the lowest. The bound state is the lowest that stayed whole, of those and of the reactions' own starts, and a lower one may exist.", "search_for_reactions": "The sorts of reaction were chosen by rule, from the molecule's groups and the face's sites. Each was searched with the potential PET-MAD (PET-MAD-S 1.6, learned from r²SCAN without spin), with D3(BJ) added, from many docked starts at a few sites of each kind and from the lowest poses, by climbing from half-made bonds and by driving them. A second search with a learned potential proposed further paths. DFT followed the likeliest paths of the likeliest sorts, going by their tops and by how firmly their products are held. A product is its own path's, and a lower one may lie at another site. A saddle has a negative curvature in DFT, and was followed down on both sides. No barrier was searched for between the gas, the bound state and a path's own start. A lower path, or another reaction altogether, may exist.", "warnings": "The optimiser's points go through the program's interface for dynamics, which can warn of a trajectory's energy whenever the search jumps to an unrelated structure. A real change of electronic state at a given structure shows against its single point, and is then listed as a doubt.", "states": "All of these are r²SCAN+rVV10's, unless a key names another method. An atom's number is its place in the cell, and a bonded neighbour is any atom within about 1.3 times the sum of the covalent radii, which at a saddle can be a mere contact. Energies count from the surface before the step, with any arriving gas far away. An imaginary wavenumber is from DFT's curvature along a direction that the optimiser's model gave, so its size is a lower limit. Atoms' moments are Hirshfeld's. A slab's gap and edges are those of the whole thin slab at its k-points, surface states and underside included, so they aren't the material's own. Where a molecule has no bound empty level, its LUMO is a state of its box. The dipole is the whole cell's, and is positive where its positive end is on top. Lists of vibrations hold the other atoms still, and so can give a smaller imaginary one. Positions are those of the molecule and the atoms that hold it, with the vacuum along +z."}, "known_errors": ["This method's transition states missed our check against measurements: r²SCAN+rVV10 put 18 of 19, mostly of small molecules on silicon and metals, lower against the gas than experiments do, and was off by 0.38 eV on average (76% of their mean size, or 3.7 decades in a rate at 250 °C), and rev-vdW-DF2 by 0.30 eV (59%). A second check judged r²SCAN+rVV10's mean errors by pass marks that we fixed beforehand. Its measurements are mostly of small molecules, and its desorptions mostly of weakly bound ones, near 200 K. The 55 free-energy barriers to desorption from metals were 22% off, mostly too high, which passes, but is no better than guessing one value for all (rev-vdW-DF2 was 30% off, mostly too low, and misses). Without Au and Ag r²SCAN+rVV10's error is 32%, which would miss. The 31 on bare oxides and graphite were 18% off, which passes (rev-vdW-DF2 was 29% off, and misses). The 20 prefactors of desorption were 1.5 decades off, mostly too high, which only just passes, but is no better than guessing one value for all. The 16 free-energy barriers to a first reaction on metals were 26% off, mostly too low, which misses (rev-vdW-DF2 was 26% off, mostly too low, and misses). The 14 free-energy barriers to a layer's decomposition on metals were 51% off, mostly too high, which misses, and is no better than guessing one value for all (rev-vdW-DF2 was 50% off, and misses). The worst was four times too high, in a perfect layer that left its fragments no free site, and 3 more layers gave no value. The 10 chances that a precursor reacts at a collision were 4.2 decades off, too high in 8, which misses, and is no better than guessing one value for all (rev-vdW-DF2 was 4.0 decades off, too high in 8, and misses). About half of those references are our estimates from the dose that saturates a face, whereas the calculation is for its best site. The 12 chances that H₂ or CH₄ reacts at a collision with a metal were 1.6 decades off, too high in 12, which passes (rev-vdW-DF2 was 1.0 decades off, too high in 10, and passes). The 43 full layers' densities were 27% off, which misses. On metals the outcome was right for 42 of 43 molecules that react on heating, and 18 of 27 that leave whole, which misses. Another 5 of its slowest cases hadn't ended. No rate was checked for a precursor of Mo, Ru or Hf, on a native oxide, or for any precursor on a layer.", "In r²SCAN+rVV10, 39 bound states moved by 0.02 eV on average (1% of the binding), and by 0.2 eV at most. The tops of 34 fastest reactions moved by 0.11 eV (11% of the barrier): four were lower by 0.1 to 0.5 eV, and three were higher, the worst by 0.8 and 1.2 eV. Once a slower reaction's top fell by 0.5 eV, which made it the fastest. Both searches share their potentials and their rules for sites, so they can miss the same path.", "Outside the rates, energies are electronic ones, extrapolated to no smearing, with no zero-point, thermal or entropy terms and no spin–orbit coupling. They hold for this slab and coverage, and the slab's size wasn't varied for this case.", "The face is one ideal slab, without steps, defects or impurities other than any that its description names, and it carries one such molecule in each cell.", "These are calculated steps on ideal slabs, and no forecast of whether or where a film grows, even where the methods agree. A rule that we built on such steps called 22 of 50 published cases of selective deposition rightly (44%), where always saying “no selectivity” gets 25.", "The Si₃N₄ slab isn't in its lowest form. The values here count from the slab as it was prepared, unless they say otherwise."], "doubts": ["This is one patch of 1.2 nm² of one glass, whose sites differ from each other and from other patches'. Its top has tetrahedra that share an edge, which may be unusually reactive.", "Some of these results are doubtful; see the notes after them."], "binding": {"value": {"quantity": "adsorption energy, which is negative where it binds. With its sign turned it's the barrier to desorption, if none lies in the way of adsorption", "eV": {"r²SCAN+rVV10": -1.34, "HSE06-D3(BJ)": -1.52, "optB88-vdW": -1.47, "rev-vdW-DF2": -0.99, "ωB97M-V": -1.61}, "agreement": "The slab's 5 methods with dispersion agree on the sign, and span 0.62 eV, or 46% of r²SCAN+rVV10's value."}, "relaxed_poses_above_the_lowest_in_r²SCAN+rVV10_eV": "0.00, 0.14, 0.14, 0.17, 0.17, 0.20, 0.28. These are the relaxations' own energies, before any search for a lower magnetic state.", "held_by": "2 bonds between its Mn and the face's N and 1 hydrogen bond between its N and the face's H", "shortest_distances_Å": {"its Mn to the face's N": 2.31, "its N to the face's H": 2.37}, "its_most_stretched_bond": "Mn–N, by 34%", "states": {"the surface alone": {"bonded_neighbours_Å": {"N193": "H195 1.01, H197 1.01, Si125 1.72", "N205": "H210 1.01, H207 1.01, Si141 1.73"}, "bader_charges_e": {"N193": -1.57, "N205": -1.53}, "gap_eV": {"r²SCAN+rVV10": 3.77, "HSE06-D3(BJ)": 4.4}, "band_edges_from_the_vacuum_eV": {"r²SCAN+rVV10": {"highest_filled": -4.53, "lowest_empty": -0.76}, "HSE06-D3(BJ)": {"highest_filled": -5.15, "lowest_empty": -0.75}}, "dipole_e_Å": 0.96}, "the free molecule": {"bonded_neighbours_Å": {"Mn211": "N242 2.09, N218 2.09, N215 2.09, N245 2.09"}, "bader_charges_e": {"Mn211": 1.39}, "moments_muB": {"molecule": 5.0, "Mn211": 4.55}, "homo_lumo_gap_eV": {"r²SCAN+rVV10": 3.2, "HSE06-D3(BJ)": 4.22}}, "the bound molecule": {"bonded_neighbours_Å": {"N193": "H197 1.02, H195 1.02, Si125 1.76, Mn211 2.39", "N205": "H210 1.01, H207 1.02, Si141 1.75, Mn211 2.31", "Mn211": "N215 2.11, N242 2.14, N205 2.31, N245 2.32, N193 2.39"}, "bader_charges_e": {"N193": -1.56, "N205": -1.57, "Mn211": 1.44, "sum over the atoms from the gas": -0.08}, "moments_muB": {"cell": 5.0, "Mn211": 4.57}, "gap_eV": {"r²SCAN+rVV10": 2.66, "HSE06-D3(BJ)": 3.55}, "dipole_e_Å": 0.56}}, "vibrations": {"method": "r²SCAN+rVV10, harmonic, with imaginary wavenumbers written as negative", "moving_atoms": "C16H38MnN6", "zero_point_energy_less_the_reactants_eV": 0.1, "wavenumbers_per_cm": [3569, 3521, 3478, 3425, 3149, 3145, 3117, 3107, 3106, 3098, 3096, 3094, 3093, 3091, 3087, 3086, 3084, 3081, 3080, 3078, 3077, 3076, 3073, 3068, 3036, 3025, 3015, 3012, 3009, 3009, 3008, 3004, 3003, 2998, 2997, 2958, 2927, 2900, 1584, 1557, 1548, 1532, 1510, 1503, 1501, 1496, 1491, 1489, 1489, 1486, 1485, 1484, 1483, 1479, 1477, 1474, 1472, 1471, 1469, 1468, 1464, 1462, 1438, 1420, 1393, 1391, 1389, 1385, 1381, 1374, 1372, 1370, 1368, 1367, 1364, 1357, 1353, 1349, 1338, 1337, 1336, 1334, 1212, 1197, 1193, 1188, 1186, 1178, 1150, 1148, 1144, 1136, 1134, 1133, 1063, 1053, 1030, 1025, 1025, 1020, 950, 948, 944, 941, 936, 932, 931, 925, 921, 918, 911, 910, 884, 881, 830, 828, 810, 803, 798, 794, 654, 639, 623, 621, 575, 572, 549, 538, 472, 471, 469, 461, 457, 442, 440, 427, 416, 408, 375, 372, 342, 341, 331, 327, 316, 307, 293, 292, 286, 280, 275, 270, 262, 247, 240, 233, 228, 219, 201, 190, 173, 159, 147, 144, 141, 133, 122, 111, 105, 96, 95, 90, 85, 77, 70, 61, 57, 55, 48, 39, 33, 24, 21]}, "positions_Å": "Si125 12.74 3.95 12.36; Si141 14.72 1.89 13.22; N193 12.30 4.40 14.01; H195 12.74 5.29 14.25; H197 11.30 4.56 14.11; N205 14.20 1.85 14.89; H207 15.02 1.81 15.48; H210 13.62 1.06 15.14; Mn211 13.28 3.62 16.04; C212 11.93 7.08 15.94; C213 12.96 6.67 16.98; C214 12.27 6.21 18.27; N215 13.83 5.62 16.48; C216 15.16 5.68 16.68; C217 15.78 6.97 17.20; N218 15.88 4.62 16.38; C219 17.32 4.61 16.63; C220 17.66 4.41 18.11; C221 17.97 3.52 15.79; H222 12.41 7.43 15.02; H223 11.30 6.23 15.69; H224 11.28 7.88 16.31; H225 13.54 7.57 17.22; H226 13.01 5.97 19.04; H227 11.69 5.30 18.07; H228 11.60 6.98 18.66; H229 15.48 7.82 16.58; H230 16.86 6.93 17.22; H231 15.44 7.18 18.22; H232 17.78 5.56 16.31; H233 18.74 4.46 18.26; H234 17.31 3.44 18.46; H235 17.19 5.18 18.74; H236 19.05 3.51 15.95; H237 17.76 3.70 14.74; H238 17.57 2.54 16.04; C239 14.56 3.05 19.69; C240 14.17 1.88 18.78; C241 15.41 1.27 18.13; N242 13.27 2.33 17.75; C243 11.95 2.30 17.90; C244 11.32 1.67 19.12; N245 11.26 2.86 16.90; C246 9.81 2.94 16.99; C247 9.31 4.07 16.11; C248 9.13 1.62 16.60; H249 13.68 3.44 20.20; H250 15.29 2.75 20.45; H251 14.98 3.85 19.09; H252 13.71 1.09 19.40; H253 15.15 0.41 17.52; H254 15.88 2.02 17.49; H255 16.14 0.96 18.88; H256 11.74 2.10 20.03; H257 10.24 1.79 19.15; H258 11.54 0.60 19.15; H259 9.50 3.19 18.02; H260 8.23 4.20 16.22; H261 9.78 5.01 16.39; H262 9.52 3.86 15.05; H263 9.52 0.79 17.19; H264 9.32 1.41 15.55; H265 8.05 1.67 16.76"}, "reactions": [{"sort": "exchange of its iPr-amd with the face's N–H", "equation": "N–H* + Mn(iPr-amd)₂ → N–Mn(iPr-amd)* + HiPr-amd", "reacting_bonds": {"where_the_path's_search_began": "at an NH₂ bonded to one Si, with that group's own hydrogen", "bonds_to_form": ["H207–N218", "Mn211–N205"], "bonds_to_break": ["N205–H207"], "bonds_free_to_break_or_stay": ["Mn211–N215", "Mn211–N218"]}, "outcome": "One saddle was found on the path. The product has a lower form, which a learned potential found and DFT relaxed, and the way to it wasn't calculated.", "values": [{"quantity": "barrier, from the bound molecule to the highest saddle", "eV": {"r²SCAN+rVV10": 0.2, "HSE06-D3(BJ)": 0.22, "optB88-vdW": 0.18, "rev-vdW-DF2": 0.13, "ωB97M-V": 0.37}, "agreement": "The slab's 5 methods with dispersion span 0.24 eV, or 120% of r²SCAN+rVV10's value."}, {"quantity": "energy of the highest saddle, from the reactants apart", "eV": {"r²SCAN+rVV10": -1.14, "HSE06-D3(BJ)": -1.3, "optB88-vdW": -1.29, "rev-vdW-DF2": -0.86, "ωB97M-V": -1.24}, "agreement": "The slab's 5 methods with dispersion agree on the sign, and span 0.44 eV, or 39% of r²SCAN+rVV10's value."}, {"quantity": "reaction energy with all the products on the surface, from the reactants apart", "eV": {"r²SCAN+rVV10": -1.33, "HSE06-D3(BJ)": -1.5, "optB88-vdW": -1.51, "rev-vdW-DF2": -1.07, "ωB97M-V": -1.52}, "agreement": "The slab's 5 methods with dispersion agree on the sign, and span 0.45 eV, or 34% of r²SCAN+rVV10's value."}, {"quantity": "reaction energy with the by-product in the gas, from the reactants apart", "eV": {"r²SCAN+rVV10": -0.03, "HSE06-D3(BJ)": -0.14, "optB88-vdW": -0.05, "rev-vdW-DF2": 0.11, "ωB97M-V": -0.13}, "agreement": "The slab's 5 methods with dispersion disagree on the sign, and span 0.25 eV."}, {"quantity": "the same, with the product in its settled form", "eV": {"r²SCAN+rVV10": -0.14, "HSE06-D3(BJ)": -0.25, "optB88-vdW": -0.15, "rev-vdW-DF2": 0.01, "ωB97M-V": -0.26}, "agreement": "The slab's 5 methods with dispersion lie on both sides of zero, and span 0.27 eV, or 193% of r²SCAN+rVV10's value."}, {"quantity": "desorption energy of the by-product, which includes the surface's relaxation afterwards, with no barrier searched for", "eV": {"r²SCAN+rVV10": 1.3, "HSE06-D3(BJ)": 1.37, "optB88-vdW": 1.46, "rev-vdW-DF2": 1.17, "ωB97M-V": 1.39}, "agreement": "The slab's 5 methods with dispersion agree on the sign, and span 0.29 eV, or 22% of r²SCAN+rVV10's value."}], "states": [{"state": "the path's start", "is": "a minimum", "energy_eV": -1.18, "lengths_Å": {"H207–N218": 1.68, "Mn211–N205": 2.21, "N205–H207": 1.08, "Mn211–N215": 2.1, "Mn211–N218": 3.08}, "bonded_neighbours_Å": {"N205": "H210 1.01, H207 1.08, Si141 1.72, Mn211 2.21", "H207": "N205 1.08", "Mn211": "N215 2.10, N245 2.19, N205 2.21, N242 2.23", "N215": "C216 1.36, C213 1.46, Mn211 2.10", "N218": "C216 1.31, C219 1.46"}, "bader_charges_e": {"N205": -1.68, "H207": 0.49, "Mn211": 1.43, "N215": -1.29, "N218": -1.29, "sum over the atoms from the gas": -0.03}, "moments_muB": {"cell": 5.0, "Mn211": 4.54}, "gap_eV": {"r²SCAN+rVV10": 3.0, "HSE06-D3(BJ)": 3.71}, "dipole_e_Å": 0.65}, {"state": "the saddle", "is": "a saddle", "energy_eV": -1.14, "lengths_Å": {"H207–N218": 1.36, "Mn211–N205": 2.14, "N205–H207": 1.24, "Mn211–N215": 2.12, "Mn211–N218": 3.15}, "angles_deg": {"N205–H207–N218": 174, "Mn211–N218–H207": 45, "H207–N205–Mn211": 86, "N215–Mn211–N205": 100, "N218–Mn211–N205": 55}, "imaginary_wavenumber_per_cm": 818, "bonded_neighbours_Å": {"N205": "H210 1.01, H207 1.24, Si141 1.70, Mn211 2.14", "H207": "N205 1.24, N218 1.36", "Mn211": "N215 2.12, N205 2.14, N245 2.20, N242 2.24", "N215": "C216 1.34, C213 1.46, Mn211 2.12", "N218": "C216 1.32, C219 1.46, H207 1.36"}, "bader_charges_e": {"N205": -1.73, "H207": 0.51, "Mn211": 1.43, "N215": -1.29, "N218": -1.29}, "moments_muB": {"cell": 5.0, "Mn211": 4.52}, "gap_eV": {"r²SCAN+rVV10": 2.85, "HSE06-D3(BJ)": 3.84}, "dipole_e_Å": 0.82}, {"state": "the path's end", "is": "a minimum", "energy_eV": -1.33, "lengths_Å": {"H207–N218": 1.05, "Mn211–N205": 2.04, "N205–H207": 1.78, "Mn211–N215": 2.18, "Mn211–N218": 3.24}, "bonded_neighbours_Å": {"N205": "H210 1.01, Si141 1.67, Mn211 2.04", "H207": "N218 1.05", "Mn211": "N205 2.04, N215 2.18, N245 2.21, N242 2.24", "N215": "C216 1.32, C213 1.47, Mn211 2.18", "N218": "H207 1.05, C216 1.34, C219 1.46"}, "bader_charges_e": {"N205": -1.79, "H207": 0.49, "Mn211": 1.42, "N215": -1.29, "N218": -1.29}, "moments_muB": {"cell": 5.0, "Mn211": 4.51}, "gap_eV": {"r²SCAN+rVV10": 2.58, "HSE06-D3(BJ)": 3.58}, "dipole_e_Å": 1.12}, {"state": "the surface after the step", "is": "a minimum", "lengths_Å": {"Mn211–N205": 1.98}, "bonded_neighbours_Å": {"N205": "H210 1.01, Si141 1.66, Mn211 1.98", "Mn211": "N205 1.98, N245 2.11, N182 2.23, N242 2.32"}, "bader_charges_e": {"N205": -1.82, "Mn211": 1.39}, "moments_muB": {"cell": 5.0, "Mn211": 4.54}, "gap_eV": {"r²SCAN+rVV10": 2.28, "HSE06-D3(BJ)": 3.28}, "band_edges_from_the_vacuum_eV": {"r²SCAN+rVV10": {"highest_filled": -3.23, "lowest_empty": -0.95}, "HSE06-D3(BJ)": {"highest_filled": -4.18, "lowest_empty": -0.89}}, "dipole_e_Å": 0.71, "other_bonds_since_the_reactants": "N182–Mn211 formed"}, {"state": "the leaving gas", "is": "a molecule of C₈H₁₈N₂", "lengths_Å": {"H207–N218": 1.01}, "bonded_neighbours_Å": {"H207": "N218 1.01", "N215": "C216 1.28, C213 1.45", "N218": "H207 1.01, C216 1.37, C219 1.46"}, "bader_charges_e": {"H207": 0.38, "N215": -1.27, "N218": -1.21}, "homo_lumo_gap_eV": {"r²SCAN+rVV10": 4.93, "HSE06-D3(BJ)": 5.2}}, {"state": "the settled product", "bonded_neighbours_Å": {"N205": "H210 1.01, Si141 1.66, Mn211 2.00", "Mn211": "N205 2.00, N245 2.12, N182 2.25, N242 2.26, N193 2.40"}, "bader_charges_e": {"N205": -1.83, "Mn211": 1.41}, "moments_muB": {"cell": 5.0, "Mn211": 4.52}, "gap_eV": {"r²SCAN+rVV10": 2.25, "HSE06-D3(BJ)": 3.32}, "dipole_e_Å": 0.79}], "vibrations_at_its_top": {"method": "r²SCAN+rVV10, harmonic, with imaginary wavenumbers written as negative", "moving_atoms": "C16H36MnN5", "zero_point_energy_less_the_reactants_eV": -0.03, "wavenumbers_per_cm": [3524, 3201, 3134, 3108, 3105, 3096, 3095, 3095, 3094, 3091, 3090, 3090, 3088, 3086, 3084, 3080, 3079, 3078, 3076, 3071, 3062, 3034, 3033, 3020, 3013, 3011, 3011, 3007, 3007, 3004, 3000, 2995, 2992, 2942, 2884, 1628, 1546, 1542, 1506, 1504, 1502, 1497, 1496, 1494, 1493, 1491, 1490, 1488, 1487, 1480, 1478, 1478, 1476, 1474, 1472, 1471, 1468, 1465, 1463, 1441, 1434, 1402, 1396, 1396, 1393, 1391, 1383, 1377, 1373, 1372, 1371, 1367, 1363, 1353, 1353, 1350, 1338, 1337, 1324, 1216, 1213, 1200, 1191, 1183, 1162, 1153, 1147, 1141, 1138, 1132, 1126, 1071, 1064, 1031, 1030, 1025, 1019, 961, 952, 949, 943, 940, 939, 938, 932, 921, 915, 912, 883, 875, 833, 827, 819, 811, 754, 692, 633, 622, 578, 573, 554, 527, 499, 479, 475, 470, 453, 443, 424, 416, 407, 401, 374, 373, 331, 326, 308, 301, 299, 293, 286, 273, 268, 263, 253, 233, 231, 222, 198, 186, 177, 168, 159, 154, 148, 137, 133, 118, 116, 104, 95, 91, 85, 80, 78, 73, 63, 59, 51, 42, 34, 30, 19, -806]}, "positions_Å": {"the saddle": "Si141 14.70 1.90 13.26; N205 14.18 1.88 14.88; H207 15.04 2.41 15.61; H210 14.04 0.93 15.21; Mn211 12.75 3.00 16.00; C212 12.41 6.18 16.99; C213 13.44 5.40 17.80; C214 12.78 4.77 19.03; N215 14.05 4.36 16.97; C216 15.35 4.09 17.12; C217 16.20 4.96 18.02; N218 15.87 3.08 16.44; C219 17.24 2.59 16.49; C220 18.27 3.55 15.87; C221 17.69 2.05 17.85; H222 12.89 6.68 16.14; H223 11.65 5.50 16.60; H224 11.92 6.94 17.60; H225 14.18 6.12 18.15; H226 13.52 4.24 19.63; H227 12.03 4.04 18.71; H228 12.29 5.52 19.66; H229 16.21 5.99 17.67; H230 17.22 4.61 18.07; H231 15.80 4.97 19.04; H232 17.21 1.73 15.82; H233 19.23 3.04 15.76; H234 18.43 4.45 16.47; H235 17.93 3.86 14.88; H236 18.62 1.49 17.73; H237 16.93 1.38 18.26; H238 17.88 2.83 18.59; C239 14.34 0.10 18.07; C240 12.92 -0.15 17.60; C241 12.91 -1.25 16.52; N242 12.35 1.10 17.12; C243 11.06 1.35 17.20; C244 10.09 0.38 17.82; N245 10.70 2.53 16.66; C246 9.34 3.00 16.80; C247 9.00 3.44 18.22; C248 9.12 4.17 15.85; H249 14.36 0.87 18.85; H250 14.80 -0.81 18.47; H251 14.96 0.46 17.24; H252 12.35 -0.53 18.46; H253 11.90 -1.43 16.14; H254 13.55 -0.98 15.68; H255 13.28 -2.19 16.93; H256 10.23 0.35 18.90; H257 9.05 0.65 17.62; H258 10.26 -0.63 17.44; H259 8.63 2.21 16.50; H260 7.96 3.76 18.30; H261 9.16 2.64 18.94; H262 9.64 4.28 18.51; H263 9.35 3.89 14.82; H264 9.78 4.99 16.14; H265 8.10 4.55 15.89", "the surface after the step": "Si141 14.73 1.92 13.36; N182 11.49 0.92 13.93; N205 14.23 1.95 14.94; H210 14.84 1.44 15.57; Mn211 12.35 2.27 15.49; C239 13.62 -0.38 18.37; C240 12.43 -0.74 17.47; C241 12.87 -1.71 16.38; N242 11.90 0.45 16.86; C243 10.90 1.14 17.38; C244 10.04 0.61 18.50; N245 10.72 2.34 16.82; C246 9.65 3.23 17.23; C247 9.95 3.92 18.57; C248 9.43 4.28 16.15; H249 13.31 0.31 19.15; H250 14.05 -1.27 18.84; H251 14.40 0.10 17.77; H252 11.68 -1.26 18.09; H253 12.01 -2.04 15.79; H254 13.58 -1.22 15.70; H255 13.36 -2.60 16.80; H256 10.60 0.62 19.44; H257 9.13 1.19 18.64; H258 9.77 -0.43 18.31; H259 8.70 2.67 17.34; H260 9.16 4.61 18.85; H261 10.08 3.19 19.37; H262 10.88 4.48 18.47; H263 9.29 3.81 15.17; H264 10.32 4.92 16.10; H265 8.57 4.92 16.37"}}], "rates": {"about": "Rates are by transition-state theory, from each named method's energies on r²SCAN+rVV10's structures, with a value for each temperature. The spread is the range of the methods' logarithms. rev-vdW-DF2 and optB88-vdW are close kin, so their agreement shows little. Gases are ideal, with their translation, rigid rotation, symmetry number and spin. Calculated vibrations are r²SCAN+rVV10's harmonic ones, of the whole molecule and of the surface's light atoms that it engages. A small imaginary one counts as real, and any under 50 cm⁻¹ is raised to that. Every site is taken to cover 0.2 nm², to match the calculated one, to ignore its neighbours and to trap each molecule that strikes it while it's empty. Desorption follows from that by detailed balance. “At once” marks a constant over kT/h, about 10¹³ s⁻¹, where this theory fails and no spread is given. A reaction's rate is how fast an unreacted site is converted for good, if that were its only reaction. A product can fall back until its by-product leaves, or until a further step uses it up, which is assumed to take a second. Only the time that a site spends unreacted is counted, so a rate can exceed that step's. The rate includes the wait for a molecule, so it can't exceed the collisions, and methods that all reach that limit may still differ on the barrier. Tunnelling, other conformers and a weakly bound molecule's free gliding are left out, so the spread isn't the whole error. These are single steps on an ideal face, and not rates of growth.", "celsius": [150, 250, 350, 450], "gas_pressure_Pa": 10, "log10_collisions_with_a_site_per_second": [4.1, 4.1, 4.1, 4.0], "the_whole_molecule": {"vibrations": "calculated", "entropy_of_adsorption_J_per_mol_K_at_250_C_and_1_bar": -263, "desorption": {"log10_prefactor_per_second_at_250_C": 21.6, "arrhenius_activation_energy_eV_at_250_C": {"r²SCAN+rVV10": 1.23, "optB88-vdW": 1.36, "HSE06-D3(BJ)": 1.4, "ωB97M-V": 1.5}, "log10_rate_constant_per_second": {"r²SCAN+rVV10": [7.0, 9.8, 11.7, 13.0], "rev-vdW-DF2": [11.2, "at once", "at once", "at once"], "optB88-vdW": [5.4, 8.5, 10.6, 12.1], "HSE06-D3(BJ)": [4.9, 8.1, 10.3, 11.8], "ωB97M-V": [3.8, 7.2, 9.5, 11.1], "spread": [7.4, null, null, null]}}, "log10_share_of_sites_taken_if_it_did_not_react": {"r²SCAN+rVV10": [-2.8, -5.7, -7.6, -9.0], "rev-vdW-DF2": [-7.0, -9.1, -10.5, -11.4], "optB88-vdW": [-1.3, -4.4, -6.6, -8.1], "HSE06-D3(BJ)": [-0.8, -4.0, -6.2, -7.8], "ωB97M-V": [-0.2, -3.1, -5.4, -7.1], "spread": [6.8, 6.0, 5.1, 4.3]}}, "reactions": [{"equation": "N–H* + Mn(iPr-amd)₂ → N–Mn(iPr-amd)* + HiPr-amd", "vibrations": "calculated", "over_its_transition_state_from_the_bound_molecule": {"log10_prefactor_per_second_at_250_C": 12.9, "arrhenius_activation_energy_eV_at_250_C": {"r²SCAN+rVV10": 0.1, "rev-vdW-DF2": 0.02, "optB88-vdW": 0.07, "HSE06-D3(BJ)": 0.11, "ωB97M-V": 0.26}, "log10_rate_constant_per_second": {"r²SCAN+rVV10": [11.8, 12.0, 12.2, 12.3], "rev-vdW-DF2": [12.7, 12.7, 12.8, 12.8], "optB88-vdW": [12.1, 12.2, 12.3, 12.4], "HSE06-D3(BJ)": [11.6, 11.9, 12.1, 12.2], "ωB97M-V": [9.8, 10.4, 10.8, 11.1], "spread": [2.9, 2.3, 2.0, 1.7]}}, "log10_reverse_rate_constant_per_second": {"r²SCAN+rVV10": [11.7, 11.9, 12.0, 12.1], "rev-vdW-DF2": [11.5, 11.7, 11.9, 12.0], "optB88-vdW": [11.3, 11.6, 11.7, 11.9], "HSE06-D3(BJ)": [11.5, 11.7, 11.9, 12.0], "ωB97M-V": [10.7, 11.1, 11.3, 11.5], "spread": [1.0, 0.8, 0.7, 0.6]}, "desorption_of_its_by_product": {"log10_prefactor_per_second_at_250_C": 19.8, "arrhenius_activation_energy_eV_at_250_C": {"r²SCAN+rVV10": 1.19, "rev-vdW-DF2": 1.06, "optB88-vdW": 1.36, "HSE06-D3(BJ)": 1.26, "ωB97M-V": 1.28}, "log10_rate_constant_per_second": {"r²SCAN+rVV10": [5.6, 8.3, 10.2, 11.5], "rev-vdW-DF2": [7.1, 9.6, 11.2, 12.4], "optB88-vdW": [3.6, 6.8, 8.8, 10.3], "HSE06-D3(BJ)": [4.8, 7.7, 9.6, 11.0], "ωB97M-V": [4.6, 7.5, 9.5, 10.9], "spread": [3.5, 2.8, 2.4, 2.1]}}, "log10_chance_that_a_colliding_molecule_reacts_before_it_leaves": {"r²SCAN+rVV10": [-1.3, -1.3, -1.4, -1.5], "rev-vdW-DF2": [-2.9, -2.6, -2.5, -2.8], "optB88-vdW": [-1.1, -1.2, -1.2, -1.3], "HSE06-D3(BJ)": [-0.3, -0.5, -0.6, -0.8], "ωB97M-V": [-0.3, -0.5, -0.7, -0.8], "spread": [2.6, 2.1, 1.9, 2.0]}, "log10_rate_per_site_per_second": {"r²SCAN+rVV10": [2.9, 2.8, 2.7, 2.6], "rev-vdW-DF2": [1.2, 1.5, 1.5, 1.2], "optB88-vdW": [3.1, 2.9, 2.8, 2.8], "HSE06-D3(BJ)": [3.8, 3.6, 3.5, 3.3], "ωB97M-V": [3.5, 3.6, 3.4, 3.2], "spread": [2.6, 2.1, 2.0, 2.1]}}]}, "notes_on_the_results": {"doubts": ["The bound molecule has a bond far longer than in the gas (Mn–N, by 34%), so it's only loosely called whole."]}, "run_times": ["placing of the adsorbate's starts, by geometry alone: 23 s on 4 vCPUs (Intel Xeon).", "relaxations with a learned potential, and not DFT, 2 runs (265 atoms): 2 to 101 s each on one shared H100.", "anneals by molecular dynamics, and relaxations with a learned potential, and not DFT, 2 runs (237 to 265 atoms): 48 to 75 s each on one shared H100.", "search for poses with the learned potential PET-MAD-S 1.6.0 and D3 (265 atoms): 4,894 s on 16 vCPUs (Intel Xeon).", "r²SCAN+rVV10 relaxation, with the learned potential PET-MAD choosing the steps, 12 runs (210 to 265 atoms): 51 to 1,939 s each on 16 vCPUs (AMD EPYC, Intel Xeon).", "r²SCAN+rVV10 single point, with a search for lower electronic states, 9 runs (210 to 265 atoms): 93 to 1,369 s each on 16 vCPUs (AMD EPYC, Intel Xeon).", "r²SCAN+rVV10 relaxation of a molecule in the DFT code, with the learned potential PET-MAD choosing the steps (55 atoms): 186 s on 16 vCPUs (AMD EPYC).", "r²SCAN+rVV10 single point of a molecule in the DFT code, with a search for lower electronic states (55 atoms): 118 s on 16 vCPUs (AMD EPYC).", "search for the step's paths with the learned potential PET-MAD and D3(BJ) (265 atoms): 13,292 s on 16 vCPUs (Intel Xeon).", "first guesses at the step's saddles with the learned potential PET-MAD and D3(BJ) (265 atoms): 1,428 s on 16 vCPUs (Intel Xeon).", "searches for saddles and their ends with a learned potential, and not DFT, 3 runs (265 atoms): 45 to 378 s each on one shared H100.", "turning groups about their bonds, with no energies: 9 s on 4 vCPUs (AMD EPYC).", "checks of the proposed structures with the learned potential PET-MAD and D3(BJ) (265 atoms): 2,175 s on 8 vCPUs (AMD EPYC).", "r²SCAN+rVV10 search for saddles and their ends in the DFT code, with the learned potential PET-MAD choosing the steps (265 atoms): 3,016 s on 32 vCPUs (AMD EPYC).", "r²SCAN+rVV10 search for saddles and their ends in the DFT code, with the learned potential PET-MAD choosing the steps, 2 runs (265 atoms): 6,489 to 12,736 s each on 16 vCPUs (AMD EPYC, Intel Xeon).", "r²SCAN+rVV10 relaxation of a molecule in the DFT code, with the learned potential PET-MAD choosing the steps (28 atoms): 165 s on 8 vCPUs (Intel Xeon).", "r²SCAN+rVV10 single point of a molecule in the DFT code, with a search for lower electronic states (28 atoms): 61 s on 8 vCPUs (AMD EPYC).", "rev-vdW-DF2 single point, with a search for lower electronic states, 3 runs (210 to 265 atoms): 101 to 270 s each on 16 vCPUs (AMD EPYC).", "optB88-vdW single point, with a search for lower electronic states, 3 runs (210 to 265 atoms): 79 to 248 s each on 16 vCPUs (AMD EPYC).", "HSE06-D3(BJ) single point, with a search for lower electronic states, 2 runs (237 to 265 atoms): 501 to 1,180 s each on 32 vCPUs (Intel Xeon).", "ωB97M-V single point, with a search for lower electronic states, 2 runs (237 to 265 atoms): 4,587 to 6,993 s each on 32 vCPUs (Intel Xeon).", "rev-vdW-DF2 single point of a molecule in the DFT code, with a search for lower electronic states (55 atoms): 136 s on 16 vCPUs (Intel Xeon).", "optB88-vdW single point of a molecule in the DFT code, with a search for lower electronic states (55 atoms): 56 s on 16 vCPUs (AMD EPYC).", "HSE06-D3(BJ) single point of a molecule in the DFT code, with a search for lower electronic states, 2 runs (28 to 55 atoms): 84 to 500 s each on 16 vCPUs (Intel Xeon).", "a run of the DFT code that needed more memory, 2 runs (55 to 210 atoms): 328 to 631 s each on 16 vCPUs (AMD EPYC).", "ωB97M-V single point of a molecule in the DFT code, with a search for lower electronic states (55 atoms): 732 s on 32 vCPUs (Intel Xeon).", "rev-vdW-DF2 single point of a molecule in the DFT code, with a search for lower electronic states (28 atoms): 49 s on 8 vCPUs (AMD EPYC).", "optB88-vdW single point of a molecule in the DFT code, with a search for lower electronic states (28 atoms): 52 s on 8 vCPUs (AMD EPYC).", "ωB97M-V single point of a molecule in the DFT code, with a search for lower electronic states (28 atoms): 337 s on 16 vCPUs (Intel Xeon).", "HSE06-D3(BJ) single point, with a search for lower electronic states (210 atoms): 444 s on 16 vCPUs (AMD EPYC).", "ωB97M-V single point, with a search for lower electronic states (210 atoms): 55 s on one H200.", "rev-vdW-DF2 single points on 4 structures in the DFT code, with a search for lower electronic states (265 atoms): 832 s on 16 vCPUs (Intel Xeon).", "optB88-vdW single points on 4 structures in the DFT code, with a search for lower electronic states (265 atoms): 2,229 s on 16 vCPUs (Intel Xeon).", "HSE06-D3(BJ) single points on 4 structures in the DFT code, with a search for lower electronic states (265 atoms): 2,195 s on 32 vCPUs (AMD EPYC).", "ωB97M-V single points on 4 structures in the DFT code, with a search for lower electronic states (265 atoms): 9,171 s on 32 vCPUs (AMD EPYC).", "r²SCAN+rVV10 force constants by finite differences in the DFT code, 23 runs (55 to 265 atoms): 308 to 15,803 s each on 16 vCPUs (AMD EPYC, Intel Xeon).", "r²SCAN+rVV10 force constants by finite differences in the DFT code (28 atoms): 4,577 s on 8 vCPUs (Intel Xeon)."]}